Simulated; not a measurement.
{"formula": "SrCl2", "space_group": "Fm-3m", "property": "the optical frequencies, with the atoms that move in each", "method": {"name": "lattice dynamics at Γ, starting from the crystal as relaxed in optB88-vdW", "program": "VASP 6.6.1", "run_in": "optB88-vdW", "as_run": ["VASP calculated the vibrations at Γ from displacements in optB88-vdW, for the relaxed crystal."], "in_general": "The harmonic frequencies at the zone centre of the primitive cell are calculated in the ground state's own method and magnetic order, for a metal or an insulator. They leave out the longitudinal shift, anharmonicity and the rest of the zone, so they can't show that a crystal is stable. Against 15 or more crystals' measurements, r²SCAN's and HSE06's highest frequency was typically 2 or 3% off, more if soft. Our DFT code gives the force constants, or VASP the forces on displaced atoms, from which our own scripts take them. The scripts impose the crystal's symmetry and the acoustic sum rule, and find the modes."}, "notes": ["VASP calculated the vibrations at Γ from displacements in optB88-vdW, for the relaxed crystal."], "structure": {"cell": {"a": 6.969}, "sites": [["Sr", "4a", 0, 0, 0], ["Cl", "8c", 0.25, 0.25, 0.25]], "relaxed_in": "optB88-vdW", "starting_structure": "a measured one from the Crystallography Open Database"}, "values": {"lowest_optical_vibration_at_Γ_in_cm⁻¹": 143, "highest_vibration_at_Γ_without_the_longitudinal_shift_in_cm⁻¹": 186}, "notes_on_the_results": {"notes": ["Optical vibrations at Γ in cm⁻¹, each with the element that has the largest share of its kinetic energy: 143 (×3, 55% Cl), 186 (×3, 100% Cl). In a polar crystal these are the transverse frequencies.", "Each element's frequency in cm⁻¹, if one of its atoms moved in every primitive cell, all in step, with the other atoms held, as a root mean square over sites and directions: Sr 96 and Cl 151. The root mean square of all the frequencies at Γ, with the three acoustic ones as zero, is 135 cm⁻¹."]}, "run_times": {"this_calculation": ["VASP, optB88-vdW forces in one displaced cell for Γ phonons, 2 runs (3 atoms, 5×5×5 k-mesh): 34 to 44 s each on 16 vCPUs."]}}